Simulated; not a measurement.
{"formula": "Na8Ga2O7", "space_group": "P2_1/c", "property": "point defect", "of": {"defect": "Co on Ga's site", "site": ["Ga", "4e", 0.1927, 0.7158, 0.154]}, "method": {"name": "r²SCAN supercell at one k-point, searched from several starting structures in PBEsol, relaxed in VASP, given its energies by single points in our DFT code, corrected for its size, and set against HSE06's band edges", "program": "VASP 6.6.1 for the supercells' structures, with our DFT code for their energies, our DFT code for the band edges and the permittivity, and pydefect 0.10.1 for the correction", "known_error": "Twenty-nine levels of Ti to Cu, nearly all in tetrahedral semiconductors, were 0.2 eV from measured ones on average, but both in gaps of over 3.5 eV were 0.8 too high; formation energies were 0.5 eV off for Schottky and Frenkel pairs, nearly all in halides, and a like calculation of neutral oxygen vacancies was 0.8 eV off. All those tests but the oxygen vacancies' had VASP's energies for the supercells, and not our DFT code's. The cells weren't relaxed again in our DFT code, which would usually change the energies only slightly. A capture's relaxation and emission peak are more sensitive to that."}, "notes": ["The remaining notes are on the crystal's structure and ground state.", "The gap in r²SCAN is typically 20 to 30% too narrow, by our tests."], "structure": {"cell": {"a": 8.611, "b": 10.914, "c": 9.969, "beta": 107.69}, "sites": [["Na", "4e", -0.0002, 0.2321, 0.1277], ["Na", "4e", 0.0687, 0.0281, 0.6434], ["Na", "4e", 0.1596, 0.5039, 0.4828], ["Na", "4e", 0.2132, 0.2502, 0.9294], ["Na", "4e", 0.2435, 0.5539, 0.7904], ["Na", "4e", 0.3824, 0.026, 0.5781], ["Na", "4e", 0.3946, 0.7402, 0.4679], ["Na", "4e", 0.4139, 0.0381, 0.8566], ["Ga", "4e", 0.1927, 0.7158, 0.154], ["Ga", "4e", 0.4068, 0.2026, 0.226], ["O", "4e", 0.0446, 0.6526, 0.6073], ["O", "4e", 0.1729, 0.616, 0.9976], ["O", "4e", 0.1784, 0.6184, 0.3013], ["O", "4e", 0.2503, 0.1757, 0.6834], ["O", "4e", 0.3979, 0.1115, 0.379], ["O", "4e", 0.394, 0.1106, 0.0675], ["O", "4e", 0.3971, 0.7021, 0.7175]], "relaxed_in": "r²SCAN", "starting_structure": "a measured one from the Crystallography Open Database"}, "values": {"host_band_gap_eV": 3.98, "stable_charges": [2, 1, 0, -1], "transition_levels": [{"charges": "+2/+1", "above_valence_band_eV": 0.06, "below_conduction_band_eV": 3.92}, {"charges": "+1/0", "above_valence_band_eV": 1.93, "below_conduction_band_eV": 2.05}, {"charges": "0/-1", "above_valence_band_eV": 3.49, "below_conduction_band_eV": 0.49}], "formation_energy_with_fermi_level_at_valence_band_top_eV": {"+2": -1.9, "+1": -1.84, "0": 0.09, "-1": 3.57}, "formation_energy_with_fermi_level_in_mid_gap_eV": 0.09, "growth_for_these_energies": {"favours_the_defect": "most", "chemical_potentials_from_elements_at_0_K_eV": {"Co": -0.22, "Ga": -2.68}, "in_equilibrium_with": ["solid Na₅GaO₄ from the Materials Project", "solid Na₃CoO₃ from the Materials Project"]}, "unpaired_electrons": {"+2": null, "+1": 5, "0": 4, "-1": 3}, "capture_of_a_carrier": {"charge_before": 1, "captures": "electron", "zero_phonon_line_eV": 2.05, "relaxation_energy_eV": 1.0, "mean_phonon_energy_meV": 63, "huang_rhys_factor": 15.8, "classical_barrier_to_nonradiative_capture_eV": 0.28, "emission_peak_if_radiative_eV": 1.05, "emission_width_at_300_K_eV": 0.65}}, "ground_state": {"method": "r²SCAN", "program": "our DFT code", "energy_above_hull_meV_per_atom": 0, "magnetic_order": "none"}, "notes_on_the_results": {"notes": ["Charges from +2 to −2 were calculated, in a supercell of 68 atoms whose images lie 8.6 Å apart. There, at one mean-value k-point, away from Γ, VASP relaxed 29 defect structures with PBEsol, and then, with r²SCAN, the best at each charge that the defect held. A relaxation stops, often at its first step in the second functional, once it is predicted to gain under 4 meV more in the first or 8 meV in the second, and that gain is counted. One that runs out of steps may have up to 50 meV left. The size correction (after Kumagai and Oba) uses a static permittivity of 7.4 to 9.9 by axis. Of two sites it is on the one that is lowest at a charge of 0, by 0.10 eV in PBEsol. Its other charges were started only there, and on another site its levels may differ.", "Aligned by the mean electrostatic potential, HSE06's valence-band top lies 0.76 eV below r²SCAN's, and its conduction-band bottom 0.22 eV above r²SCAN's, whose gap is 3.00 eV with the supercell's settings. Unless it is said below, a deep level stays put while those edges move, so its depth changes by that edge's shift.", "The formation energies and levels are from single points in our DFT code with r²SCAN, at the same k-point, on the structures that VASP relaxed: the perfect cell's and the defect's at charges of +2, +1, 0 and −1. The elements' energies are our DFT code's too, as the chemical potentials are. The structures, the spins, the orbitals that decide which states count and the relaxation that follows a capture are VASP's. So are r²SCAN's own gap and band edges above, and the energy by which the perfect crystal traps a carrier, which therefore compares only roughly with the energies here. Any other structure's energy is VASP's, plus the two codes' difference at the nearest of those charges.", "At a charge of 0, with four unpaired electrons and 76% of the atoms' spin on one Co, it has 4 O at 1.83 to 1.96 Å, where Ga had 4 O at 1.85 to 1.90 Å. At a charge of −1, with three unpaired electrons and 88% of the atoms' spin on one Co, it has 4 O at 1.94 to 2.08 Å, where Ga had 4 O at 1.85 to 1.90 Å. At a charge of +1, with five unpaired electrons and 66% of the atoms' spin on one Co, it has 4 O at 1.79 to 1.85 Å, where Ga had 4 O at 1.85 to 1.90 Å. At a charge of +2, with four unpaired electrons and 65% of the atoms' spin on one Co, it has 4 O at 1.74 to 1.79 Å, where Ga had 4 O at 1.85 to 1.90 Å.", "At a charge of +1 the defect can capture an electron from the conduction-band bottom, which frees 2.05 eV. The atoms then move, by 1.9 amu^½ Å in mass-weighted distance, and give 1.00 eV to phonons, so the emission peaks at 1.05 eV. Of that relaxation, 0.48 eV is the correction for the cell's size, mostly for the ions' polarisation beyond it. The motion and its forces are only those within the cell. By the forces that set off that motion, the phonons' mean energy is 63 meV, and so the Huang–Rhys factor is 16. That makes the band 0.59 eV wide at half its height in the cold, and 0.65 eV at 300 K. The two states' parabolas cross 0.28 eV up, which is the classical barrier to capture without light. Any error in HSE06's gap passes into these energies. Stiff modes rule the phonons' mean energy, so the Huang–Rhys factor is a lower bound. This isn't the light of a transition within Co's own d or f shells, which wasn't calculated. In our tests in GaN, this method's emission peaks were 0.15 to 0.9 eV too low.", "Where Co has a partly filled d or f shell, its levels are less sure, since r²SCAN misplaces such a shell. The spin isn't settled, since with no unpaired electrons the charge of +2 lies only about 0.14 eV higher than with four. That near the valence-band top, and at so high a charge, (+2/+1) may not lie in the gap at all, given the error of the correction for the cell's size.", "O₂ is taken as no richer than at 1000 K and 1 bar, and all else is at 0 K. With the Fermi level less than 1.84 eV above the valence-band top, or less than 0.41 eV below the conduction-band bottom, its energy is below zero, so it would form until it had pushed the Fermi level back.", "The level (+2/+1) lies inside r²SCAN's own valence band, and would leave the gap if it moved with that edge to HSE06's. By this method, the last hole at a charge of +2 is bound hardly more deeply, if at all, than one that traps itself in the perfect crystal, which gains 0.78 eV with its self-interaction avoided. So it may belong or pass to the host, and that charge may not be stable. An electron that might trap itself beside it wasn't sought. Only the nearest neighbours are listed, so longer bonds may be left out. HSE06 often makes so wide a gap too narrow, by a few tenths of an eV or, in the widest, by over 2 eV, so levels may lie further from one edge or both than is given, and one just inside the true gap may be missed. The edges' error also passes into the formation energies of charged states, and of those with a shallow or localised carrier."]}, "run_times": {"this_property": ["Our DFT code, r²SCAN single point (68 atoms, 12 k-points): 8 s on 16 vCPUs (AMD EPYC).", "Our DFT code, HSE06 single point with band energies (68 atoms, 12 k-points, bands at 1 k-point): 4.1 min on 32 vCPUs (AMD EPYC).", "Our DFT code, r²SCAN single point with band energies (68 atoms, 24 k-points, bands at 4 k-points): 17 s on 16 vCPUs (AMD EPYC).", "Our DFT code, r²SCAN DFPT Γ-point phonons, permittivity and Born charges with their ground state (68 atoms, 12 k-points, further k-points of its own for the field's response): 6.3 min on 16 vCPUs (AMD EPYC).", "pydefect, finite-size charge corrections, 30 runs: 1 to 3 s each on 4 vCPUs (AMD EPYC), summing to 60 s.", "Our DFT code, r²SCAN single point, 5 runs (68 atoms, 1 k-point): from 37 s to 1.8 min (spin-polarised) on 4 vCPUs (Intel Xeon), summing to 6.6 min.", "Its runs, timed or not, include those on the perfect crystal, and any on an element, but not those behind its hull of competing phases."]}}